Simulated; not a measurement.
{"series": "The ions of Si(OH)₂₋ₙ(OMe)ₙ, in the gas", "what_changes": "the number of OH ligands that OMe replaces, n", "about": "These values are gathered from the members' own records, and the series may have further members that aren't given here. A pair of members is compared in the methods that have both. The methods disagree on it if two put it in opposite orders, each by more than any stated margin, and it's otherwise too close to tell if one is within that margin. Signs are counted likewise. A percentage is null where the mean size is within the margin. Agreement between methods doesn't show that they're right.", "quantities": [{"quantity": "the vertical ionisation energy, in eV", "methods_and_checks": ["Single points in PySCF, in a triple-zeta basis with diffuse functions (quadruple zeta for CCSD(T)), on ωB97X-D3(BJ) structures, with a shared spin–orbit shift and, unless the value is vertical, zero-point energy. A member may never have been made. The check that follows covers only the members that are marked as within it. On 58 measured vertical ionisation energies of main-group molecules (all closed-shell, and mostly halides, hydrides and organics), ωB97M-V is off by a mean of 0.14 eV (1.3%), which passes the limit of 3% that was set beforehand, as do its trends."], "members": [{"member": "Si(OH)2", "ωB97M-V": 9.74, "PBE0-D3(BJ)": 9.58, "r²SCAN-D4": 9.42, "B2GP-PLYP-D3(BJ)": 9.63, "CCSD(T)": 9.77}, {"member": "Si(OMe)2", "ωB97M-V": 9.24, "PBE0-D3(BJ)": 9.05, "r²SCAN-D4": 8.9, "B2GP-PLYP-D3(BJ)": 9.09, "CCSD(T)": 9.25}], "agreement": {"margin": 0.05, "all methods": {"on_each_member's_sign": {"agree": 2, "disagree": 0}, "on_each_pair's_order": {"agree": 1, "disagree": 0}}, "PBE0-D3(BJ) against ωB97M-V": {"on_each_member's_sign": {"agree": 2, "disagree": 0}, "on_each_pair's_order": {"agree": 1, "disagree": 0}, "mean_difference": -0.175, "mean_absolute_difference_as_percent_of_the_mean_size": 1.8, "mean_absolute_difference_in_changes_between_members_as_percent_of_their_mean_size": 6.0}, "r²SCAN-D4 against ωB97M-V": {"on_each_member's_sign": {"agree": 2, "disagree": 0}, "on_each_pair's_order": {"agree": 1, "disagree": 0}, "mean_difference": -0.33, "mean_absolute_difference_as_percent_of_the_mean_size": 3.5, "mean_absolute_difference_in_changes_between_members_as_percent_of_their_mean_size": 4.0}, "B2GP-PLYP-D3(BJ) against ωB97M-V": {"on_each_member's_sign": {"agree": 2, "disagree": 0}, "on_each_pair's_order": {"agree": 1, "disagree": 0}, "mean_difference": -0.13, "mean_absolute_difference_as_percent_of_the_mean_size": 1.4, "mean_absolute_difference_in_changes_between_members_as_percent_of_their_mean_size": 8.0}, "CCSD(T) against ωB97M-V": {"on_each_member's_sign": {"agree": 2, "disagree": 0}, "on_each_pair's_order": {"agree": 1, "disagree": 0}, "mean_difference": 0.02, "mean_absolute_difference_as_percent_of_the_mean_size": 0.2, "mean_absolute_difference_in_changes_between_members_as_percent_of_their_mean_size": 4.0}}}, {"quantity": "the adiabatic ionisation energy, in eV", "methods_and_checks": ["Single points in PySCF, in a triple-zeta basis with diffuse functions (quadruple zeta for CCSD(T)), on ωB97X-D3(BJ) structures, with a shared spin–orbit shift and, unless the value is vertical, zero-point energy. A member may never have been made. Each ion has the lowest form that any start reached. Other isomers weren't searched for, and may lie lower. The check that follows covers only the members that are marked as within it. On 34 measured adiabatic ionisation energies of main-group molecules (mostly small hydrides, halides and alkyls, and none of Ga, In, Sn or Zn), ωB97M-V is off by a mean of 0.16 eV (1.6%), which passes the limit of 3% that was set beforehand, as do its trends."], "members": [{"member": "Si(OH)2", "ωB97M-V": 9.12, "PBE0-D3(BJ)": 8.94, "r²SCAN-D4": 8.79, "B2GP-PLYP-D3(BJ)": 8.99, "CCSD(T)": 9.14}, {"member": "Si(OMe)2", "ωB97M-V": 8.6, "PBE0-D3(BJ)": 8.42, "r²SCAN-D4": 8.27, "B2GP-PLYP-D3(BJ)": 8.43, "CCSD(T)": 8.6}], "agreement": {"margin": 0.05, "all methods": {"on_each_member's_sign": {"agree": 2, "disagree": 0}, "on_each_pair's_order": {"agree": 1, "disagree": 0}}, "PBE0-D3(BJ) against ωB97M-V": {"on_each_member's_sign": {"agree": 2, "disagree": 0}, "on_each_pair's_order": {"agree": 1, "disagree": 0}, "mean_difference": -0.18, "mean_absolute_difference_as_percent_of_the_mean_size": 2.0, "mean_absolute_difference_in_changes_between_members_as_percent_of_their_mean_size": 0.0}, "r²SCAN-D4 against ωB97M-V": {"on_each_member's_sign": {"agree": 2, "disagree": 0}, "on_each_pair's_order": {"agree": 1, "disagree": 0}, "mean_difference": -0.33, "mean_absolute_difference_as_percent_of_the_mean_size": 3.7, "mean_absolute_difference_in_changes_between_members_as_percent_of_their_mean_size": 0.0}, "B2GP-PLYP-D3(BJ) against ωB97M-V": {"on_each_member's_sign": {"agree": 2, "disagree": 0}, "on_each_pair's_order": {"agree": 1, "disagree": 0}, "mean_difference": -0.15, "mean_absolute_difference_as_percent_of_the_mean_size": 1.7, "mean_absolute_difference_in_changes_between_members_as_percent_of_their_mean_size": 7.7}, "CCSD(T) against ωB97M-V": {"on_each_member's_sign": {"agree": 2, "disagree": 0}, "on_each_pair's_order": {"agree": 1, "disagree": 0}, "mean_difference": 0.01, "mean_absolute_difference_as_percent_of_the_mean_size": 0.1, "mean_absolute_difference_in_changes_between_members_as_percent_of_their_mean_size": 3.8}}}, {"quantity": "the peak of the total cross section for ionisation by electrons, in Å²", "methods_and_checks": ["The binary-encounter-Bethe (BEB) model, on PySCF's Hartree–Fock orbitals with its threshold moved to DFT's ionisation energy, or on G₀W₀'s levels from ωB97X-D3(BJ). Both have core potentials beyond Ne. On 13 measured peak cross sections of main-group molecules (etchants, CO2 and halides of Si, Ga, Ge and Sn), BEB on Hartree–Fock's levels is off by a mean of 1.54 Å² (20.6%), and it misses the limits that were set beforehand (20% in values, 50% in their differences, and 85% of those with the right sign). On those 13, BEB on G₀W₀'s levels is off by 22.7%, and misses the limits too. On 7 more (alcohols, oxides of nitrogen and C2H2), which are too few to judge, the two are off by 12.5% and 20.6%, or 16.1% and 19.5% with a rough value for SiMe4."], "members": [{"member": "Si(OH)2", "BEB on Hartree–Fock's levels": 6.37, "BEB on G₀W₀'s levels": 7.09}, {"member": "Si(OMe)2", "BEB on Hartree–Fock's levels": 11.3, "BEB on G₀W₀'s levels": 12.7}], "agreement": {"BEB on G₀W₀'s levels against BEB on Hartree–Fock's levels": {"on_each_member's_sign": {"agree": 2, "disagree": 0}, "on_each_pair's_order": {"agree": 1, "disagree": 0}, "mean_difference": 1.06, "mean_absolute_difference_as_percent_of_the_mean_size": 12.0, "mean_absolute_difference_in_changes_between_members_as_percent_of_their_mean_size": 13.8}}}, {"quantity": "the mean static electronic polarisability, in Å³", "methods_and_checks": ["ωB97M-V without its VV10 term, in PySCF, with all electrons in x2c-TZVPPall and diffuse functions. The polarisability is the electronic part alone, from the dipole in small static fields. The check that follows covers only the members that are marked as within it. On 16 measured polarisabilities (of hydrides, halides, three metallocenes and OsO4), ωB97M-V is off by a mean of 0.31 Å³ (3.6%), which passes the limit of 6% that was set beforehand, as do its trends."], "members": [{"member": "Si(OH)2", "ωB97M-V": 5.88}, {"member": "Si(OMe)2", "ωB97M-V": 9.55}]}]}